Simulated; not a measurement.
{"formula": "Ca2Zn3Sn6", "space_group": "Cmcm", "property": "relaxed structure and formation energy", "method": {"name": "r²SCAN", "program": "dft", "known_error": "On alloys and other crystals with few anions or none in our tests, it missed measured formation enthalpies by 0.05 eV per atom and volumes by 1.5% on average. Its competing phases and elements may have used one too. Put on one zero, their energies agreed within 0.13 meV per atom in nine of ten, but about one magnetic run in fifty ended in another state."}, "notes": ["A learned potential took the relaxation's first steps, and DFT finished it. No distortion of lower symmetry was looked for, except any that an order of spins or orbitals brings, so the crystal may be unstable against one.", "The values with spin–orbit coupling rest on a further run, with no atom moved. All the others leave it out.", "The hull is built from a list of measured and predicted phases of these elements, in the same method. Most of those were relaxed by a learned potential and then loosely by DFT, which in a few left the potential's cell as it was.", "The states at the Fermi level are averaged over about 0.1 eV.", "A label such as Ca1 counts that element's sites, in the structure's order.", "The formation energy is relative to fcc Ca, hcp Zn and grey Sn.", "Our list of phases has no other structure of this formula, so none was compared.", "r²SCAN puts grey tin, the reference for Sn, about 0.1 eV per atom too far below white tin, the metal (against the real difference in Mehl et al., arXiv:2010.07168). So a metal's formation energy can be about 0.1 eV too high for each Sn atom, as our fit to measured intermetallics also finds, with a wide scatter. That changes its energy above the hull only where elemental Sn is a competing phase."], "structure": {"cell": {"a": 6.361, "b": 26.757, "c": 6.358}, "sites": [["Ca", "4c", 0, 0.0955, 0.25], ["Ca", "4c", 0, 0.4028, 0.25], ["Zn", "4c", 0, 0.8511, 0.25], ["Zn", "8e", 0.2817, 0, 0], ["Sn", "4c", 0, 0.5683, 0.25], ["Sn", "4c", 0, 0.9488, 0.25], ["Sn", "16h", 0.2294, 0.3037, 0.5209]], "relaxed_in": "r²SCAN", "before_relaxation": {"source": "a calculated one from the Materials Project", "space_group": "Cmcm", "cell": {"a": 6.395, "b": 27.307, "c": 6.393}, "sites": [["Ca", "4c", 0, 0.0971, 0.25], ["Ca", "4c", 0, 0.4014, 0.25], ["Zn", "4c", 0, 0.8506, 0.25], ["Zn", "8e", 0.281, 0, 0], ["Sn", "4c", 0, 0.5695, 0.25], ["Sn", "4c", 0, 0.9481, 0.25], ["Sn", "16h", 0.2312, 0.3034, 0.5194]]}}, "values": {"formation_energy_eV_per_atom": -0.294, "energy_above_hull_meV_per_atom": 35, "cohesive_energy_eV_per_atom": 2.85, "band_gap_eV": 0.0, "states_at_fermi_level_per_eV_per_atom": 0.23, "unenhanced_sommerfeld_coefficient_mJ_per_K2_per_mol_of_atoms": 0.54, "density_g_per_cm3": 6.07, "volume_Å3_per_atom": 24.6, "magnetic_order": "none", "formation_energy_with_spin_orbit_eV_per_atom": -0.294, "band_gap_with_spin_orbit_eV": 0.0, "states_at_fermi_level_with_spin_orbit_per_eV_per_atom": 0.22, "dimensions_of_bonding": 3, "is_polar": false, "nearest_neighbours_Å": {"Zn–Sn": 2.61, "Ca–Sn": 3.26}, "neighbours": {"Ca1 and Ca2": "8 Sn at 3.26 to 3.52 Å and 6 Zn at 3.35 to 3.50 Å [more Sn from 3.93 Å]", "Zn1": "5 Sn (1 at 2.61 and 4 at 2.75 Å) and 4 Ca (2 at 3.47 and 2 at 3.49 Å)", "Zn2": "4 Sn (2 at 2.76 and 2 at 2.79 Å), 3 Zn (1 at 2.78 and 2 at 3.18 Å) and 4 Ca (2 at 3.35 and 2 at 3.50 Å)", "Sn1": "4 Zn at 2.79 Å and 4 Ca (2 at 3.26 and 2 at 3.27 Å)", "Sn2": "5 Zn (1 at 2.61 and 4 at 2.76 Å) and 4 Ca (2 at 3.39 and 2 at 3.41 Å) [1 more Ca at 3.93 Å]", "Sn3": "1 Zn at 2.75 Å, 5 Sn (3 at 2.90 to 2.92 and 2 at 3.44 to 3.45 Å) and 2 Ca at 3.48 and 3.52 Å"}, "lowest_mixture_of_other_formulas": [{"formula": "CaZnSn", "space_group": "P6_3mc", "share_of_atoms": 0.522, "formation_energy_eV_per_atom": -0.59, "structure_is_from": "the Materials Project"}, {"formula": "Sn", "share_of_atoms": 0.371}, {"formula": "Ca4Zn51", "space_group": "R-3", "share_of_atoms": 0.106, "formation_energy_eV_per_atom": -0.196, "structure_is_from": "the Materials Project"}], "energy_above_that_mixture_meV_per_atom": 35}, "notes_on_the_results": {"notes": ["The relaxed crystal is itself among the listed phases, one from the Materials Project, and the Materials Project or the COD lists a sample in its space group.", "No moments survive from a start with parallel spins."]}, "run_times": {"relaxation_and_ground_state": ["r²SCAN single point, 2 runs (22 atoms): 23 s (64 k-points, light settings) and 57 s (20 k-points, spin-polarised) on 4 vCPUs (AMD EPYC).", "r²SCAN single point, 2 runs (22 atoms): 16 s (64 k-points, spin-polarised, light settings) and 21 s (160 k-points) on 16 vCPUs (AMD EPYC).", "r²SCAN relaxation, 2 runs (22 atoms): 25 s (72 k-points, 5 steps) and 57 s (160 k-points, 4 steps) on 16 vCPUs (AMD EPYC).", "r²SCAN single point with band energies (22 atoms, 100 k-points, bands at 99 k-points): 36 s on 16 vCPUs (AMD EPYC).", "r²SCAN single point with density of states (22 atoms, 60 k-points, 480-point k-mesh for the density of states): 35 s on 16 vCPUs (AMD EPYC).", "r²SCAN+SOC single point with density of states (22 atoms, 60 k-points, 480-point k-mesh for the density of states): 99 s on 16 vCPUs (AMD EPYC).", "Together these used 82 vCPU-minutes."]}}